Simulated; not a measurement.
{"material": "amorphous In₄₉Ga₃₂Mg₁₂Zn₇ oxide", "nominal_atomic_percent": {"Ga": 13.31, "In": 20.37, "Mg": 4.99, "O": 58.42, "Zn": 2.91}, "how_its_cells_were_made": "The learned potential PET-MAD-S 1.6 cooled 6 melts of about 101 atoms (starting temperature 3200 to 3600 K) at 69 to 79 K/ps, with its pressure corrected to DFT's, to 45% of their starting temperature, and then to 300 K in a few ps. VASP, in r²SCAN+rVV10 without spin, then relaxed each glass's atoms and volume at 0 K. Springs kept the hot anions from pairing. So fast a quench leaves more disorder than a real glass has, and the composition may really crystallise or unmix.", "cell": "Number 5 of 6. One cell's values scatter about the glass's.", "atoms_in_the_cell": {"Ga": 13, "In": 21, "Mg": 5, "O": 59, "Zn": 3}, "structure": {"method": "A learned potential's quench, last relaxed in r²SCAN+rVV10 by our DFT code.", "cubic_cell_side_angstrom": 10.84, "positions_angstrom": {"Ga": [[7.97, 8.33, 2.54], [8.03, 6.01, 5.29], [9.84, 0.79, 2.13], [3.08, 4.41, 3.33], [1.55, 3.12, 9.1], [7.73, 7.55, 7.97], [5.63, 9.87, 7.86], [0.46, 3.03, 3.6], [9.2, 6.53, 0.88], [5.29, 5.59, 8.78], [3.05, 7.17, 4.3], [2.82, 8.55, 9.23], [9.48, 9.69, 10.73]], "In": [[8.02, 3.4, 3.21], [10.64, 0.35, 5.5], [4.27, 0.47, 10.52], [0.57, 9.12, 2.91], [7.82, 2.71, 6.2], [9.58, 1.66, 8.76], [0.25, 7.62, 6.37], [2.53, 2.12, 6.19], [5.91, 5.84, 2.57], [5.27, 2.64, 8.35], [6.71, 0.26, 1.85], [10.68, 4.47, 6.31], [5.65, 0.8, 5.03], [6.04, 7.98, 10.74], [2.7, 9.55, 6.21], [8.59, 4.53, 8.86], [4.32, 9.24, 2.5], [10.76, 3.87, 0.61], [3.05, 1.2, 3.19], [0.19, 7.01, 9.26], [3.11, 6.03, 0.41]], "Mg": [[5.1, 4.28, 5.42], [1.55, 0.65, 0.63], [0.98, 10.63, 8.78], [4.77, 3.19, 0.85], [6.24, 8.46, 4.97]], "O": [[7.5, 2.74, 8.36], [7.26, 6.99, 3.77], [5.24, 9.76, 0.65], [2.37, 7.27, 5.97], [4.17, 5.68, 4.19], [8.3, 1.69, 1.86], [9.81, 10.5, 9.16], [2.36, 10.19, 2.39], [0.88, 5.89, 7.62], [3.06, 2.76, 8.13], [3.83, 2.96, 4.14], [2.53, 10.23, 10.06], [10.77, 10.41, 1.07], [1.68, 7.27, 3.06], [1.28, 1.61, 4.4], [10.74, 3.4, 8.15], [1.37, 0.46, 6.97], [1.3, 4.52, 2.94], [5.16, 0.6, 8.67], [6.94, 4.58, 4.64], [9.58, 5.02, 2.02], [7.39, 6.98, 1.14], [5.13, 4.07, 9.86], [9.3, 1.3, 6.7], [3.97, 9.0, 7.82], [9.86, 5.49, 10.23], [7.38, 1.75, 4.4], [4.56, 5.15, 7.17], [8.59, 4.69, 6.74], [9.77, 7.93, 10.62], [5.58, 2.56, 6.31], [9.93, 10.6, 3.62], [6.26, 10.03, 6.19], [0.76, 9.27, 5.16], [9.13, 2.98, 10.39], [9.77, 3.37, 4.51], [3.93, 4.7, 1.71], [4.21, 8.59, 4.48], [4.98, 0.46, 3.03], [9.99, 6.25, 5.08], [6.77, 8.83, 8.93], [1.71, 4.39, 10.48], [6.71, 9.45, 3.26], [0.25, 2.18, 1.92], [4.43, 6.94, 9.73], [1.26, 8.71, 8.13], [8.05, 9.7, 1.04], [3.21, 1.75, 1.04], [1.91, 7.43, 10.44], [3.58, 0.47, 5.39], [6.6, 4.01, 1.76], [5.93, 1.65, 0.38], [4.65, 7.3, 1.63], [9.76, 7.75, 2.48], [7.07, 7.24, 6.31], [7.09, 6.07, 9.0], [9.52, 7.53, 7.79], [1.82, 4.08, 5.73], [0.83, 1.59, 9.85]], "Zn": [[2.68, 5.52, 6.92], [7.44, 2.81, 0.32], [10.82, 6.1, 3.28]]}}, "density": {"method": "The volume that VASP's r²SCAN+rVV10 gave after the learned potential's quench.", "known_error": "It was 4% from the measured density (root mean square) in 45 oxide glasses and dense films.", "g_per_cm3": 5.97}, "thermal_conductivity": {"method": "Calculated by the harmonic theory of Allen and Feldman, in r²SCAN+rVV10 without spin, by our plane-wave PAW DFT code. That relaxed the cell's atoms again at its volume, to 0.003 eV/Å, and found its force constants by perturbation theory, at 500 eV and Γ. They were interpolated to 4×4×4 wavevectors, with the long-ranged forces of the Born charges. A mode's diffusivity sums its couplings to the others by the heat flux, and we gave that sum's delta function a Gaussian's standard deviation of 1 meV, which is four spacings of the lower half of the modes. The modes have Bose–Einstein statistics, and the structure is frozen at every temperature. Anharmonicity, the long free paths of sound waves, any electrons' heat and a film's interfaces are left out.", "known_error": "It usually reads low, and it failed its check on films. For about 55 bulk oxide glasses at room temperature, it gave a median 0.8 of the measured value, and 0.65 to 1.1 for eight in ten. About a quarter of those were measured as diffusivities, which we multiplied by our own heat capacities. For 19 oxide and nitride films the median was 0.8 too, but that range was 0.5 to 1.6, and it predicted the changes between one laboratory's films no better than assuming none. In–Zn and In–Ga–Zn oxides read 0.45 to 0.75, and no oxide of Hf or Zr could be checked. Other temperatures are nearly unchecked, and the cold values can be much lower still, as Si₃N₄'s was at 100 K.", "at_300_k_w_per_m_k": 0.796, "along_x_y_and_z_at_300_k_w_per_m_k": [0.793, 0.826, 0.77], "by_temperature_w_per_m_k": {"100 K": 0.442, "150 K": 0.585, "200 K": 0.683, "250 K": 0.75, "300 K": 0.796, "400 K": 0.852, "500 K": 0.882, "600 K": 0.9}}, "dielectric_response": {"method": "Perturbation theory in r²SCAN+rVV10 by our DFT code, on a shifted 2×2×2 mesh, with the ions' part from the harmonic modes at Γ. One soft mode can dominate that part in a cell.", "known_error": "These weren't themselves checked against measurements. In 356 oxide cells both constants were a median 2% above those of a method in VASP, whose static constant erred by about 25% against measured oxides. That one was 1.6 to 1.8 times too high for five of nine films with much La or Zr, and only 0.4 to 0.6 of the four highest measured constants, those of Nb₂O₅, SrTa₂O₆, LaLuO₃ and a bismuth borate.", "electronic_dielectric_constant": 3.99, "static_dielectric_constant": 14.2, "mean_born_charges_e": {"Ga": 2.84, "In": 3.23, "Mg": 2.08, "O": -2.06, "Zn": 2.15}}, "run_times": ["r²SCAN+rVV10 relaxation, perturbation theory with a field and Allen–Feldman sums in our DFT code (101 atoms): 639 s on 16 vCPUs (AMD EPYC)."]}